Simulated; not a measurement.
{"formula": "Ca6Si2Sb", "space_group": "Immm", "property": "electric field gradients and quadrupole couplings", "method": {"name": "r²SCAN", "program": "dft", "known_error": "In our tests on 74 crystals, 83 quadrupole couplings of various elements lay typically 10% from the measured ones, and within 25% four times in five, though small ones can be far off."}, "notes": ["The gradients are for atoms at rest. Vzz is the tensor's principal value of largest size. A coupling is the size of eQVzz/h, for the isotope's tabulated quadrupole moment Q (Stone, IAEA, INDC(NDS)-0833, 2021). A site's number counts its element's sites in the structure's order.", "Spin–orbit coupling is left out, which can move the gradients at and beside Sb. In our tests it moved some heavy elements' by next to nothing, and Bi's in Bi₂Se₃ by over half."], "caution": "Some of these results are doubtful; see the notes after them.", "values": {"sites": {"Ca1": {"Vzz_1e21_V_per_m2": -0.91, "asymmetry": 0.86, "isotope": "43Ca", "quadrupole_coupling_size_MHz": 0.894, "highest_NQR_line_MHz": 0.176}, "Ca2": {"Vzz_1e21_V_per_m2": -0.81, "asymmetry": 0.27, "isotope": "43Ca", "quadrupole_coupling_size_MHz": 0.801, "highest_NQR_line_MHz": 0.17}, "Ca3": {"Vzz_1e21_V_per_m2": -2.61, "asymmetry": 0.84, "isotope": "43Ca", "quadrupole_coupling_size_MHz": 2.58, "highest_NQR_line_MHz": 0.51}, "Si1": {"Vzz_1e21_V_per_m2": 2.9, "asymmetry": 0.81}, "Si2": {"Vzz_1e21_V_per_m2": 0.49, "asymmetry": 0.59}, "Sb1": {"Vzz_1e21_V_per_m2": 5.71, "asymmetry": 1.0, "isotope": "121Sb", "quadrupole_coupling_size_MHz": 74.9, "highest_NQR_line_MHz": 19.8}, "Sb2": {"Vzz_1e21_V_per_m2": -12.6, "asymmetry": 0.88, "Vzz_axis": "along b", "isotope": "121Sb", "quadrupole_coupling_size_MHz": 165, "highest_NQR_line_MHz": 44.6}}}, "structure": {"cell": {"a": 9.655, "b": 10.211, "c": 10.737}, "sites": [["Ca", "8l", 0, 0.2822, 0.2331], ["Ca", "8m", 0.2032, 0, 0.1787], ["Ca", "8n", 0.2736, 0.3125, 0], ["Si", "4g", 0, 0.1208, 0], ["Si", "4i", 0, 0, 0.3895], ["Sb", "2b", 0, 0.5, 0.5], ["Sb", "2d", 0.5, 0, 0.5]], "relaxed_in": "r²SCAN", "starting_structure": "a calculated one from the Alexandria database"}, "ground_state": {"method": "r²SCAN", "program": "dft", "energy_above_hull_meV_per_atom": 89, "magnetic_order": "none"}, "notes_on_the_results": {"notes": ["By Löwdin's projections, Sb1's p orbital along the axis of Vzz holds 1.40 electrons, and the two across it 1.42 each on average; Sb2's p orbital along the axis of Vzz holds 1.42 electrons, and the two across it 1.39 each on average. These counts move charge from anions to cations, so they compare only between sites with like neighbours, and to about 0.03 electron. In our tests an imbalance of under 0.2 electron followed the gradient poorly.", "At Ca1, Ca2, Ca3, Si1 and Si2, a coarser mesh of k-points may change the gradient by up to a quarter, or by 0.04 × 10²¹ V/m² where it is small.", "Where the asymmetry is near 1, Vzz's sign and axis say little."]}, "run_times": {"this_property": ["r²SCAN single point with electric field gradients, 2 runs (18 atoms): 12 s (192 k-points) and 24 s (384 k-points) on 16 vCPUs (AMD EPYC).", "r²SCAN single point (18 atoms, 192 k-points): 21 s on 16 vCPUs (AMD EPYC).", "Together these used 15 vCPU-minutes."]}}